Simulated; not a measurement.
{"formula": "Y6ZnTe5", "space_group": "C2/m", "property": "Bader charges", "method": {"name": "r²SCAN+rVV10, with Bader's analysis of the density", "program": "our DFT code", "known_error": "In our tests on over 100 crystals, our DFT code's and VASP's mean charges of an element differed by 0.01 e in the median, and by about 0.3 e at most, in perchlorates, where our DFT code's match a calculation with all the electrons."}, "notes": ["A Bader charge is not an oxidation state: in a salt it's usually smaller, and in an alloy it also counts how the atoms share the space.", "Our own script averages the atoms' charges, and gives any maximum of the density on a bond between two like atoms of a non-metal or metalloid to those atoms.", "Electrons between the atoms, as in an electride, count as an atom's unless the density has a maximum there.", "The values leave out spin–orbit coupling."], "values": {"mean_charges_e": {"Y": 1.65, "Zn": -2.34, "Te": -1.51}, "mean_basin_volumes_Å3": {"Y": 17.4, "Zn": 35.0, "Te": 40.8}}, "structure": {"cell": {"a": 7.503, "b": 12.961, "c": 7.482, "beta": 109.44}, "sites": [["Y", "4i", 0.2263, 0, 0.7609], ["Y", "8j", 0.2302, 0.1539, 0.2313], ["Zn", "2a", 0, 0, 0], ["Te", "2d", 0, 0.5, 0.5], ["Te", "4g", 0, 0.3356, 0], ["Te", "4h", 0, 0.1769, 0.5]], "relaxed_in": "r²SCAN+rVV10", "starting_structure": "a calculated one from the Alexandria database"}, "ground_state": {"method": "r²SCAN+rVV10", "program": "our DFT code", "energy_above_hull_meV_per_atom": 0, "magnetic_order": "none"}, "run_times": {"this_property": ["Our DFT code, r²SCAN+rVV10 single point with Bader charges (12 atoms, 288 k-points): 27 s on 16 vCPUs (AMD EPYC)."]}}